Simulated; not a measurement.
{"formula": "CeMg2H7", "space_group": "P4_12_12", "property": "lattice thermal conductivity", "of": {"temperature_K": 600}, "method": {"name": "the phonons' Boltzmann equation with three-phonon, four-phonon and isotope scattering but none by spins, and wave-like tunnelling between branches, on forces from r²SCAN", "program": "The DFT code, phono3py 4.13 and FourPhonon 1.3, with our own scripts for the force constants", "known_error": "In our tests near 300 K, some in PBEsol, crystals that were too anharmonic for this method or had imaginary modes came out at 0.3 to 4 times the measured value."}, "notes": ["The crystal is taken as perfectly ordered, and any mixing of its elements on one kind of site, as in a solid solution, would usually lower the conductivity, and greatly if their masses differ widely.", "The forces are those of the ferromagnetic state that was calculated, at 0 K. Heat that the spins carry is left out, and so is their scattering of phonons. That scattering would lower the lattice's part, above all where the spins are disordered. In our test at 300 K, MnF₂, MnO and MnTe, and NiO and Fe₂O₃ with a U, came out at 0.7 to 1.4 times their measured conductivities, but Cr₂O₃ at 3.4 times.", "Wavevectors q are in the reciprocal axes of the conventional cell.", "The remaining notes are on the crystal's structure and ground state.", "r²SCAN leaves the 4f electron of trivalent Ce at the Fermi level, which can make an insulator a metal. A partly filled 4f shell has several states in r²SCAN, and a calculation can end in one that is up to 0.1 eV per atom above the lowest.", "Beside the open 4f shell of trivalent Ce, Eu or Yb, the gap in r²SCAN usually opens at the 4f levels, and was 4 to 8 times too narrow in our tests on five oxides.", "r²SCAN can choose the wrong magnetic order, or give one to a crystal that really has none."], "caution": "Some of these results are doubtful; see the notes after them.", "structure": {"cell": {"a": 6.28, "c": 9.435}, "sites": [["Ce", "4a", 0.2277, 0.2277, 0], ["Mg", "8b", 0.025, 0.7372, 0.9004], ["H", "4a", 0.7413, 0.7413, 0], ["H", "8b", 0.0352, 0.9657, 0.3793], ["H", "8b", 0.0626, 0.4285, 0.8231], ["H", "8b", 0.1614, 0.6961, 0.5046]], "relaxed_in": "r²SCAN", "starting_structure": "a calculated one from the Materials Project"}, "values": {"conductivity_W_per_m_K": null}, "ground_state": {"method": "r²SCAN", "program": "dft", "energy_above_hull_meV_per_atom": 4, "magnetic_order": "ferromagnetic", "kind_of_order_is_decided_in_this_method": false}, "notes_on_the_results": {"notes": ["The conductivity isn't settled, since at 600 K the calculated widths of its phonons are on average 8.4% of their frequencies, and we trust this perturbation theory only up to 8%. The fitted force constants give no imaginary phonon.", "The solution itself came to 3.16 W/(m K), as a mean over directions. That and the figures below may be far off, and count as no values. In our tests, crystals that were too anharmonic mostly came out at 0.4 to 0.9 times their measured conductivities, but CuI at 4 times. The force constants were fitted to the forces in 36 randomly displaced supercells, with Born charges found by perturbation theory with PBEsol+U, on the crystal as relaxed in that, with a U of 4 eV on Ce.", "By direction, the solution came to 3.26 W/(m K) in the plane of a and b, and 2.97 along c.", "The heat capacity is 3.34 MJ/(m³ K). In displacements as large as classical thermal motion's, the cubic forces are 28% of the harmonic ones. The strongest bonds set that figure, which says little of a loosely held atom. Over all the modes, most of which carry little heat, the phonons' widths are on average 8.4% of their frequencies. Four-phonon collisions make 7% of the scattering of those that carry the heat.", "Half of the heat is carried by phonons below 61 cm⁻¹, and nine tenths below 190, in a spectrum that reaches 1333 and whose widest gap runs from 352 to 425. Half is carried by free paths of over 20 nm, in modes that hold 0.50% of the heat capacity. Half is carried by phonons that are faster than 3.1 km/s, and half by those that live longer than 5.9 ps. These medians follow whichever modes still carry the heat, so more scattering can raise them.", "By frequency, in steps of 50 cm⁻¹ from zero, the shares of the heat are 25, 60, 3, 4, 3, 1 and 1%, with 5% above 350. By branch, counted from the lowest at each wavevector, the first 6 carry 29, 30, 18, 3, 6 and 0%, and the other 114 together 14%.", "These are the 8 modes with the largest shares of the heat on this mesh of 75 wavevectors, each with its number of equivalent wavevectors, its frequency, speed and lifetime, and their joint share: branch 3 at q = (1/5, 0, 0), ×4, 62 cm⁻¹, 5.2 km/s, 7.1 ps, 9.6%; branch 2 at q = (1/5, 0, 0), ×4, 44 cm⁻¹, 3.8 km/s, 13 ps, 9.0%; branch 1 at q = (1/5, 0, 0), ×4, 37 cm⁻¹, 3.4 km/s, 15 ps, 8.4%; branch 2 at q = (1/5, 0, 1/3), ×8, 58 cm⁻¹, 3.1 km/s, 7.7 ps, 7.0%; branch 1 at q = (1/5, 0, 1/3), ×8, 54 cm⁻¹, 3.0 km/s, 6.2 ps, 5.2%; branch 1 at q = (0, 0, 1/3), ×2, 40 cm⁻¹, 3.3 km/s, 12 ps, 3.9%; branch 2 at q = (0, 0, 1/3), ×2, 42 cm⁻¹, 3.2 km/s, 12 ps, 3.8%; branch 5 at q = (1/5, 0, 1/3), ×8, 85 cm⁻¹, 2.8 km/s, 4.6 ps, 3.4%. The modes nearest Γ also stand for the longer waves that the mesh misses, so their shares, and those of the lowest frequencies, depend on the mesh.", "It would be 6% higher without four-phonon scattering, 1% higher with one isotope of each element, and the same by relaxation times. Tunnelling between modes gives 33% of it, or 1.1 W/(m K), which is left out of the shares of the heat above. Our own correction for the longest sound waves, which phono3py's mesh samples poorly, gives 17% of the conductivity. In grains of 100 nm, whose walls scatter every phonon, it is 2.70 W/(m K), or 85% as much. That includes 1.1 W/(m K) of tunnelling, which was calculated again with the walls' scattering added to the modes' widths. Of the heat in those grains, tunnelling aside, half is carried below 64 cm⁻¹ and nine tenths below 214, and the lowest three branches carry 71%. With tunnelling, the conductivity within such a grain is 2.75 W/(m K) along a, 2.75 along b and 2.61 along c. Tunnelling isn't calculated again for the mean values without four-phonon scattering and with one isotope of each element, but is held at 1.1 W/(m K).", "By the fitted force constants, the lowest optical mode at Γ is 89 cm⁻¹, moving the atoms mostly perpendicular to c, with 85% of its kinetic energy on Ce and 13% on Mg; and the lowest mode of the waves that double the cell, at Z, is 58 cm⁻¹, moving the atoms mostly perpendicular to c, with 76% of its kinetic energy on Ce and 21% on Mg. A mode can be low because its atoms are heavy, so these shares needn't show which atom is held most loosely.", "At 600 K its phonons are strongly damped. Heat then also shifts their frequencies, which is left out, and can change the value by a third or more. Hydrogen's zero-point motion is large, and its effect on the force constants is left out. In our test, r²SCAN gave LiH 1.5 times its measured conductivity, and NaH 3 times a pressed pellet's.", "Its stability wasn't tested further by a spectrum from frozen waves.", "The remaining notes are on the crystal's structure and ground state.", "The magnetic order is undecided, since the lowest states are too close to rank with confidence.", "The gap depends on the order: in r²SCAN and on the same k-points, another state, with opposed spins and no net moment, has a gap that is 0.08 eV wider."]}, "run_times": {"this_property": ["Drawing of randomly displaced supercells: 4 s on 4 vCPUs (AMD EPYC).", "r²SCAN single point, 40 runs (spin-polarised): from 46 s (120 atoms, 2×2×2 k-mesh) to 3.9 min (200 atoms, 6 k-points) on 16 vCPUs, summing to 69 min.", "PBEsol+U single point, 2 runs (40 atoms, 36 k-points, spin-polarised): 45 to 78 s each on 4 vCPUs (AMD EPYC).", "PBEsol+U single point (40 atoms, 100 k-points, spin-polarised): 25 s on 16 vCPUs (AMD EPYC).", "PBEsol+U search for the lowest filling of the orbitals (40 atoms, 8 k-points, spin-polarised, light settings): 64 s on 4 vCPUs (AMD EPYC).", "PBEsol+U relaxation (40 atoms, 36 k-points, spin-polarised, 7 steps): 1.7 min on 16 vCPUs (AMD EPYC).", "PBEsol+U single point with band energies, 3 runs (40 atoms, 100 k-points, spin-polarised): from 33 s (bands at 22 k-points) to 44 s (bands at 43 k-points) on 16 vCPUs (AMD EPYC), summing to 1.9 min.", "PBEsol+U DFPT permittivity and Born charges with their ground state (40 atoms, 36 k-points, 384-point k-mesh for the field's response in a reduced basis, spin-polarised): 4.4 min on 16 vCPUs (AMD EPYC).", "phono3py and FourPhonon, phonon Boltzmann transport with three-phonon scattering and randomly sampled four-phonon processes, after a fit of force constants to given forces (40 atoms, 75 three-phonon q-points): 2.9 min on 16 vCPUs (Intel Xeon).", "Together these used 22 vCPU-hours."]}}